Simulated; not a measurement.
{"formula": "C12H26Br2N2O2", "space_group": "P-1", "property": "refractive index and optical absorption", "method": {"name": "r²SCAN+rVV10 by independent particles, moved to HSE06's gap, without excitons, local fields, phonons or spin–orbit coupling", "program": "dft", "known_error": "In our tests on three crystals of molecules or rare-gas atoms the refractive index was 6 to 9% too high, partly because their relaxed cells are denser than the measured ones."}, "notes": ["The onsets rest on HSE06's gap, which is too narrow in such crystals, and leave out excitons, which lower a real edge and so take back much of that error, or reverse it. In our two tests, that gap lay 0.3 and 0.4 eV above the measured edge of absorption.", "Coordinates of k are in the reciprocal axes of the conventional cell.", "The remaining notes are on the crystal's structure and ground state.", "In a crystal of molecules, the gap in r²SCAN+rVV10 was typically 35 to 45% narrower than by G₀W₀ in our tests."], "caution": "Some of these results are doubtful; see the notes after them.", "values": {"refractive_index_at_long_wavelengths": 1.64, "electronic_permittivity": 2.69, "refractive_index_at_589_nm": 1.66, "refractive_index_at_589_nm_by_polarisation": {"at 17° from c": 1.64, "at 23° from a": 1.66, "at 15° from b": 1.67}, "birefringence_at_long_wavelengths": 0.023, "birefringence_at_589_nm": 0.025, "abbe_number": 55, "onset_of_direct_absorption_at_1_per_μm_eV": 6.47, "onset_above_band_gap_eV": 0.06, "onset_of_direct_absorption_at_10_per_μm_eV": 6.91, "direct_absorption_at_589_nm_per_μm": 0, "efficiency_of_an_ideal_solar_cell_0.5_μm_thick_by_direct_absorption_percent": 0.0}, "structure": {"cell": {"a": 5.937, "b": 7.132, "c": 10.068, "alpha": 105.3, "beta": 96.67, "gamma": 108.89}, "sites": [["C", "2i", 0.0139, 0.0318, 0.4344], ["C", "2i", 0.1356, 0.9102, 0.8438], ["C", "2i", 0.1158, 0.7599, 0.7004], ["C", "2i", 0.1815, 0.7924, 0.9462], ["C", "2i", 0.2935, 0.6375, 0.8702], ["C", "2i", 0.3118, 0.6718, 0.727], ["H", "2i", 0.0333, 0.1051, 0.6586], ["H", "2i", -0.0097, 0.2942, 0.0314], ["H", "2i", 0.0624, 0.3681, 0.3378], ["H", "2i", 0.027, 0.0512, 0.1491], ["H", "2i", 0.141, 0.7489, 0.4944], ["H", "2i", 0.1719, 0.4762, 0.8507], ["H", "2i", 0.1999, 0.1373, 0.4448], ["H", "2i", 0.2909, 0.0564, 0.8641], ["H", "2i", 0.2996, 0.9, 0.0471], ["H", "2i", 0.3318, 0.9722, 0.6163], ["H", "2i", 0.3951, 0.4347, 0.6337], ["H", "2i", 0.4705, 0.6588, 0.93], ["H", "2i", 0.4907, 0.7922, 0.7361], ["O", "2i", 0.2699, 0.4909, 0.612], ["N", "2i", 0.1545, 0.8595, 0.588], ["Br", "2i", 0.3594, 0.7216, 0.2933]], "relaxed_in": "r²SCAN+rVV10", "starting_structure": "a measured one from the Crystallography Open Database"}, "ground_state": {"method": "r²SCAN+rVV10", "program": "dft", "energy_above_hull_meV_per_atom": 114, "magnetic_order": "none"}, "notes_on_the_results": {"notes": ["Every transition is moved up by 0.91 eV, which makes the least direct gap 6.40 eV, as in HSE06. That is also its band gap.", "The transition across r²SCAN+rVV10's least direct gap, at the zone-boundary point k = (0.5, 0, −0.5), is forbidden or nearly so: its Kane energy 2|p|²/m is under 0.01 eV. The first transition at that point whose mean Kane energy is 1 eV or more lies 1.14 eV higher.", "Some polarisation reaches 1 per μm at 6.44 eV, and at 6.80 eV all of them do, a spread of 0.36 eV. The first polarisation lies at 41° from b and the last at 26° from a, 77° apart.", "Up to 13 eV, the mean ε₂, smoothed by 0.1 eV, has peaks of 2.9 at 10.3 eV and 3.3 at 12.3 eV.", "Spin–orbit coupling, which is left out, narrows the band gap by 0.05 eV, and may move the onsets by as much."]}, "run_times": {"this_property": ["HSE06 single point with band energies (44 atoms, 18 k-points, bands at 7 k-points): 25 s on 16 vCPUs (AMD EPYC).", "r²SCAN+rVV10 single point with independent-particle optics (44 atoms, 60 k-points, 153 bands, k·p interpolation between the k-points): 30 s on 16 vCPUs (AMD EPYC).", "r²SCAN+rVV10 single point with independent-particle optics (44 atoms, 60 k-points, 1 k-point for the optics, 69 empty bands): 18 s on 16 vCPUs (AMD EPYC).", "Together these used 19 vCPU-minutes."]}}